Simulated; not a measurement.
{"formula": "Mn2SnSe4", "space_group": "Pnma", "property": "magnetic ground state among collinear orders", "method": {"name": "r²SCAN+rVV10", "program": "dft", "known_error": "On insulators without a U in our tests, it told rightly whether a magnet has a net moment or is an antiferromagnet in 124 of 135, missed measured ordered moments by 0.4 μB on average, and gave an order to 9 of 22 that really have none. Its competing phases and elements may have used one too. Put on one zero, their energies agreed within 0.13 meV per atom in nine of ten, but about one magnetic run in fifty ended in another state."}, "notes": ["The moments are spins alone, and a site's is that within a sphere whose radius is about 0.4 of its atom's shortest bond.", "A label such as Mn1 counts that element's sites, in the structure's order.", "The values with spin–orbit coupling rest on a further run, with no atom moved and the spins started along c. All the others leave it out.", "Without a U, the gap in r²SCAN+rVV10 of a compound with moments on an open d shell can be several times too narrow."], "caution": "Some of these results are doubtful; see the notes after them.", "structure": {"cell": {"a": 13.452, "b": 7.789, "c": 6.496}, "sites": [["Mn", "4a", 0, 0, 0], ["Mn", "4c", 0.2309, 0.25, 0.5009], ["Sn", "4c", 0.4116, 0.25, 0.0801], ["Se", "4c", 0.081, 0.25, 0.244], ["Se", "4c", 0.4078, 0.25, 0.694], ["Se", "8d", 0.1701, 0.0019, 0.7626]], "relaxed_in": "r²SCAN+rVV10", "starting_structure": "a calculated one from the Materials Project"}, "values": {"magnetic_order": "antiferromagnetic", "kind_of_order_is_decided_in_this_method": true, "net_moment_μB_per_formula_unit": 0.0, "site_moments_μB": {"Mn1": [4.37, -4.37], "Mn2": [4.35, -4.35], "Se1": [0.03, -0.03], "Se2": [0.04, -0.04]}, "with_spin_orbit": {"sizes_of_spin_moments_μB": {"Mn": 4.36}}, "without_it_on_the_same_k_points": {"sizes_of_spin_moments_μB": {"Mn": 4.36}}, "list_of_orders": [{"order": "the ground state's order (spins opposed in none of the Mn1–Mn1 pairs at 3.91 Å, none of the Mn1–Mn2 pairs at 4.11 Å, all at 4.93 Å and all of the Mn2–Mn2 pairs at 5.11 Å)", "energy_meV_per_magnetic_atom": -55}, {"order": "spins opposed in none of the Mn1–Mn1 pairs at 3.91 Å, all of the Mn1–Mn2 pairs at 4.11 Å, all at 4.93 Å and none of the Mn2–Mn2 pairs at 5.11 Å", "energy_meV_per_magnetic_atom": -51}, {"order": "spins opposed in half of the Mn1–Mn1 pairs at 3.91 Å, 1/4 of the Mn1–Mn2 pairs at 4.11 Å, 3/4 at 4.93 Å and all of the Mn2–Mn2 pairs at 5.11 Å", "energy_meV_per_magnetic_atom": -50}, {"order": "spins opposed in all of the Mn1–Mn1 pairs at 3.91 Å, half of the Mn1–Mn2 pairs at 4.11 Å, half at 4.93 Å and all of the Mn2–Mn2 pairs at 5.11 Å", "energy_meV_per_magnetic_atom": -48}, {"order": "parallel spins", "energy_meV_per_magnetic_atom": 0}]}, "ground_state": {"method": "r²SCAN+rVV10", "program": "dft", "energy_above_hull_meV_per_atom": 35}, "notes_on_the_results": {"notes": ["By their coarse meshes of k-points, the list's energies can be several meV off.", "Spins are parallel out to 4.11 Å, and opposed in all of the Mn1–Mn2 pairs at 4.90 Å and in all of the Mn2–Mn2 pairs at 5.10 Å. The spins form alternating (001) layers, 3.2 Å apart.", "This is the lowest state found from 30 collinear starts. The list's distances and energies, per Mn, are from rougher runs with fewer k-points, on the structure relaxed from parallel spins. With the two compared states relaxed and with the full k-points, this state lies 58 meV per Mn below parallel spins. The list leaves out further states, from −47 up."]}}